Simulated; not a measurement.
{"formula": "Cu3Ti2Nb2O12", "space_group": "C2/m", "property": "magnetic ground state among collinear orders", "method": {"name": "r²SCAN", "program": "dft", "known_error": "On insulators without a U in our tests, it told rightly whether a magnet has a net moment or is an antiferromagnet in 124 of 135, missed measured ordered moments by 0.4 μB on average, and gave an order to 9 of 22 that really have none. Its competing phases and elements may have used any of our builds. Put on one zero, their energies agreed within 0.13 meV per atom in nine of ten, but about one magnetic run in fifty ended in another state."}, "notes": ["The moments are spins alone, and a site's is that within a sphere whose radius is about 0.4 of its atom's shortest bond.", "A label such as Cu1 counts that element's sites, in the structure's order."], "caution": "Some of these results are doubtful; see the notes after them.", "values": {"magnetic_order": "antiferromagnetic", "kind_of_order_is_decided_in_this_method": true, "net_moment_μB_per_formula_unit": 0.0, "site_moments_μB": {"Cu1": [0.64, -0.64], "Cu2": [0.64, -0.64], "Cu3": [0.64, -0.64], "O1": [0.07, -0.07], "O2": [0.05, -0.05], "O3": [0.06, -0.06], "O4": [0.06, -0.06]}, "list_of_orders": [{"order": "the ground state's order (spins opposed in all of the Cu1–Cu3 pairs at 3.72 Å, all of the Cu2–Cu3 pairs at 3.72 Å and all of the Cu1–Cu2 pairs at 3.72 Å)", "energy_meV_per_magnetic_atom": -9.2}, {"order": "spins opposed in all of the Cu1–Cu3 pairs at 3.72 Å, none of the Cu2–Cu3 pairs at 3.72 Å and none of the Cu1–Cu2 pairs at 3.72 Å", "energy_meV_per_magnetic_atom": -7.6}, {"order": "spins opposed in none of the Cu1–Cu3 pairs at 3.72 Å, none of the Cu2–Cu3 pairs at 3.72 Å and all of the Cu1–Cu2 pairs at 3.72 Å", "energy_meV_per_magnetic_atom": -7.6}, {"order": "parallel spins", "energy_meV_per_magnetic_atom": 0}]}, "structure": {"cell": {"a": 10.455, "b": 7.441, "c": 7.432, "beta": 134.66}, "sites": [["Cu", "2a", 0, 0, 0], ["Cu", "2b", 0, 0.5, 0], ["Cu", "2c", 0, 0, 0.5], ["Ti", "4e", 0.25, 0.25, 0], ["Nb", "4f", 0.25, 0.25, 0.5], ["O", "4i", 0.3158, 0, 0.0038], ["O", "4i", 0.3207, 0, 0.6322], ["O", "8j", 0.0005, 0.1882, 0.6823], ["O", "8j", 0.1883, 0.1819, 0.1878]], "relaxed_in": "r²SCAN", "starting_structure": "a calculated one from the Materials Project"}, "ground_state": {"method": "r²SCAN", "program": "dft", "energy_above_hull_meV_per_atom": 31}, "notes_on_the_results": {"notes": ["By their coarse meshes of k-points, the list's energies can be several meV off.", "Spins are opposed in all of the Cu1–Cu3 pairs at 3.72 Å and in all of the Cu2–Cu3 pairs at 3.72 Å. The spins form alternating (011) layers, 2.2 Å apart.", "This is the lowest state found from 17 collinear starts. The list's distances and energies, per Cu, are from rougher runs with fewer k-points, on the structure relaxed from parallel spins. With the full k-points, and relaxed only where that promised a gain, this state lies 9.2 meV per Cu below parallel spins. Relaxing this order promised next to no gain, so its structure is the one to which the parallel start relaxed. The list leaves out further states, from −7.6 up.", "Without a U, the gap in r²SCAN of a compound with moments on an open d shell can be several times too narrow."]}}